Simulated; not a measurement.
{"subject": "Diffusion of one Fe adatom at a B step (with a triangular microfacet) of Co(0001)", "series": ["Adatoms at a B step (with a triangular microfacet) of Co(0001), in which the adatom changes", "Fe adatoms at a B step (with a triangular microfacet) of metals' close-packed faces, in which the substrate's metal changes"], "substrate": "The cell has Co₁₀₈ and one adatom, in 7.55 × 17.90 Å at 90°, and is 24.6 Å high. It was cut from the hcp crystal (a = 2.516 Å in RPBE, and r²SCAN+rVV10's c/a of 1.626), with close-packed rows along x, and its lowest 54 atoms are held. The slab is the vicinal (1 0 -1 8) face, whose straight steps have no kinks and lie only four or five rows apart. In RPBE the slab's moments of over 0.3 μB are all parallel. The clean slab was relaxed in each semilocal method, also from one random shake, which found nothing lower by over 0.02 eV. No other reconstruction was tried, whatever the real face does.", "method": {"RPBE": "Plane-wave PAW in the DFT code, with a cutoff of 420 eV (the middle of a smooth one), 4 × 2 k-points shifted off Γ, Gaussian smearing of 0.15 eV extrapolated to zero, and a dipole correction. Spin is collinear, with a free moment. Each site and saddle is converged to 0.03 eV/Å on DFT's own forces, and each saddle's DFT curvature along its path is negative or nearly zero, unless a doubt says otherwise. Forces had an SCF tolerance of 1e-6 eV an atom, which is looser than the default. Each energy had the default, and the program's search for lower electronic states. In a magnetic slab that search keeps the order of the slab's moments.", "r²SCAN+rVV10": "Converged in the same way at its own lattice constant (-2.1%), with a cutoff of 510 eV. Its points began at RPBE's, and it had no search of its own for other sites or paths.", "search": "The learned potential PET-OMat-S v1.0.0, corrected to this case's 35 RPBE points, proposed the structures. From 16 unlike places it found 8 sites and traced 6 paths between sites, and 3 exchanges with one surface atom, of which DFT followed the lowest if it came within about 0.6 eV of the hops. Every energy here is DFT's, but which sites a saddle joins, and the stability of each point in other directions, rest on that corrected potential.", "left_out": "The energies have no zero-point or thermal part, and no spin–orbit coupling. The cell is neutral, and the surface has no defects but those named."}, "known_errors": ["Against 5 measured barriers along steps, r²SCAN+rVV10's median error is 35% (0.27 eV), and against 10 measured Ehrlich–Schwoebel barriers it is 0.15 eV (120% of their mean size), with 0.68 eV the worst. PBEsol's are 39% and 136%, and RPBE's 30% and 98%. Always guessing the median measured value would err by 18% and 0.05 eV (44%), so both miss our marks. It was noticed afterwards that one measured descent probably counts from a trap at the step's brink. Counted so, r²SCAN+rVV10's median error falls to 0.10 eV (85%), which still misses. Real steps have kinks, at which descent can be easier. On flat faces, mostly of metals, r²SCAN+rVV10's barriers have a median error of 26% against 87 measurements, which misses our mark of 20%.", "Against 26 measured adsorption energies of metal atoms, nearly all on metals, r²SCAN+rVV10's median error is 26% (0.53 eV; always guessing the measured median gives 15%), and it binds too strongly in 21. That misses our mark of 10%.", "A harder search from other starts, begun on another potential, was made for 7 random cases of this sort (1 slower one had not ended, and may do worse). It changed none of 27 barriers by over 0.03 eV, and 1 more had a value in only one of the searches. Rearranged structures are only met by chance, and it met one over 0.1 eV below the usual search's lowest in none of those cases.", "In 4 random cases at steps, one more layer with a finer k-mesh and more vacuum changed barriers by a mean of 0.02 eV (4% of their mean size) and at most 0.05 eV, and adsorption energies by a mean of 0.01 eV (1% or less of their mean size) and at most 0.01 eV. It changed one case's Ehrlich–Schwoebel barriers by more, from +0.09 to -0.06 eV by a hop, and from -0.07 to -0.16 by exchange. Wider terraces weren't tried. "], "meanings": "An adsorption energy is from the clean slab and the free atom, and is negative where the atom binds. The terrace's hop runs along the step, between the first and second rows behind the edge's own. A barrier for descending counts from the lowest site at the brink, or from the terrace's if the brink has none. An Ehrlich–Schwoebel barrier is the descent's saddle less that of the terrace's hop. In an exchange the adatom takes the place of an atom of the edge, and pushes it out to the step's foot. Exchange on the terrace and along the foot isn't covered, though on some (100) faces it is the terrace's easier move.", "energies_eV": {"barrier for hopping on the terrace": {"RPBE": 0.107, "r²SCAN+rVV10": 0.074}, "barrier for hopping along the step's foot": {"RPBE": 0.257, "r²SCAN+rVV10": 0.286}, "barrier for descending by a hop": {"RPBE": 0.834, "r²SCAN+rVV10": 1.0}, "Ehrlich–Schwoebel barrier, by a hop": {"RPBE": 0.807, "r²SCAN+rVV10": 1.004}, "barrier for descending by exchange": {"RPBE": 0.33, "r²SCAN+rVV10": 0.224}, "Ehrlich–Schwoebel barrier, by exchange": {"RPBE": 0.303, "r²SCAN+rVV10": 0.228}, "energy at the step's foot, from the terrace": {"RPBE": -0.504, "r²SCAN+rVV10": -0.615}, "adsorption energy at the step's foot": {"RPBE": -3.994, "r²SCAN+rVV10": -4.735}}, "rates_per_second": {"about": "At 25, 100, 250 and 400 °C, for crossing one copy of that saddle from the site that its barrier counts from, by transition-state theory with no tunnelling or recrossing. Every method takes RPBE's prefactors, which treat the adatom alone, on a held slab, as a quantum harmonic oscillator. The prefactors haven't been checked against measurements, and an error of 0.1 eV in a barrier changes a rate 49-fold at 25 °C and 5.6-fold at 400 °C.", "hopping on the terrace": {"prefactor": "2.3e12, 2.3e12, 2.3e12, 2.3e12 (from vibrations of 3.1, 3.2 and 6.8 THz at the site, and 4.1 and 6.8 THz across the saddle)", "RPBE": "3.6e10, 8.4e10, 2.2e11, 3.7e11", "r²SCAN+rVV10": "1.3e11, 2.3e11, 4.5e11, 6.5e11"}, "hopping along the step's foot": {"prefactor": "2.4e12, 2.4e12, 2.4e12, 2.4e12 (from vibrations of 2.9, 4.5 and 6.1 THz at the site, and 5.7 and 5.8 THz across the saddle)", "RPBE": "1.1e8, 8.1e8, 8.0e9, 2.9e10", "r²SCAN+rVV10": "3.5e7, 3.3e8, 4.2e9, 1.7e10"}, "descending by a hop": {"prefactor": "3.0e12, 3.0e12, 2.9e12, 2.9e12 (from vibrations of 3.0, 3.2 and 6.7 THz at the site, and 3.5 and 6.2 THz across the saddle)", "RPBE": "2.4e-2, 1.6e1, 2.7e4, 1.7e6", "r²SCAN+rVV10": "3.7e-5, 9.2e-2, 6.9e2, 9.6e4"}, "descending by exchange": {"prefactor": "2.3e12, 2.3e12, 2.3e12, 2.3e12 (assumed to be that for hopping on the terrace, so these rates may be tenfold off or more)", "RPBE": "6.2e6, 8.2e7, 1.5e9, 7.9e9", "r²SCAN+rVV10": "3.8e8, 2.2e9, 1.6e10, 4.9e10"}}, "sites_and_saddles_in_RPBE": {"terrace site": {"nearest_neighbours_A": "1 Co at 2.30, 2 Co at 2.33", "distance_beyond_the_edge's_row_A": -3.55, "height_over_the_edge's_row_A": 1.86, "most_displaced_atom_of_the_slab": "Co, by 0.05 Å", "adatom's_Bader_charge_e": 0.24, "adatom's_Hirshfeld_moment_muB_along_the_top_layer's": 3.26, "change_in_the_work_function_eV": -0.28, "atoms_around_the_adatom_A": "Fe 0.00 0.00 0.00; Co 0.00 1.83 -1.40; Co -1.30 -0.34 -1.90; Co 1.30 -0.34 -1.90; Co -2.50 1.77 -1.39; Co 2.50 1.77 -1.39; Co 0.00 -2.42 -2.36; Co 0.00 0.84 -3.66"}, "saddle on the terrace": {"energy_over_the_terrace_site_eV": 0.107, "nearest_neighbours_A": "2 Co at 2.26, 1 Co at 2.64", "distance_beyond_the_edge's_row_A": -3.17, "height_over_the_edge's_row_A": 1.86, "most_displaced_atom_of_the_slab": "Co, by 0.12 Å", "adatom's_Bader_charge_e": 0.23, "adatom's_Hirshfeld_moment_muB_along_the_top_layer's": 3.25, "change_in_the_work_function_eV": -0.29, "adatom's_rough_share_of_the_motion_along_the_path": 0.95, "atoms_around_the_adatom_A": "Fe 0.00 0.00 0.00; Co 0.76 1.48 -1.52; Co -0.59 -0.75 -2.05; Co -1.76 1.36 -1.42; Co 1.93 -0.69 -1.91; Co -0.55 3.51 -1.10; Co -3.09 -0.69 -1.99; Co 0.69 -2.81 -2.48; Co 3.24 1.41 -1.50; Co 0.71 0.47 -3.76; Co -1.83 -2.82 -2.50"}, "site at the brink": {"energy_over_the_terrace_site_eV": 0.081, "nearest_neighbours_A": "3 Co at 2.32", "distance_beyond_the_edge's_row_A": -1.38, "height_over_the_edge's_row_A": 1.84, "most_displaced_atom_of_the_slab": "Co, by 0.05 Å", "adatom's_Bader_charge_e": 0.21, "adatom's_Hirshfeld_moment_muB_along_the_top_layer's": 3.23, "change_in_the_work_function_eV": -0.27, "atoms_around_the_adatom_A": "Fe 0.00 0.00 0.00; Co -1.30 -0.35 -1.88; Co 0.00 1.80 -1.46; Co 1.30 -0.35 -1.88; Co -2.50 1.74 -1.45; Co 0.00 -2.42 -2.36; Co 2.51 1.74 -1.45; Co 0.00 0.86 -3.65"}, "saddle of the descent by a hop": {"energy_over_the_terrace_site_eV": 0.915, "nearest_neighbours_A": "2 Co at 2.24", "distance_beyond_the_edge's_row_A": 0.97, "height_over_the_edge's_row_A": 1.54, "most_displaced_atom_of_the_slab": "Co, by 0.08 Å", "adatom's_Bader_charge_e": 0.2, "adatom's_Hirshfeld_moment_muB_along_the_top_layer's": 3.38, "change_in_the_work_function_eV": -0.23, "adatom's_rough_share_of_the_motion_along_the_path": 0.97, "atoms_around_the_adatom_A": "Fe 0.00 0.00 0.00; Co 1.33 -0.60 -1.70; Co -1.33 -0.60 -1.70; Co 0.00 -2.66 -2.11; Co 0.00 0.64 -3.35; Co 3.77 -0.58 -1.69; Co -1.26 2.75 -2.94; Co 1.26 2.75 -2.94"}, "saddle of the descent by exchange": {"energy_over_the_terrace_site_eV": 0.411, "nearest_neighbours_A": "1 Co at 2.27, 2 Co at 2.33", "distance_beyond_the_edge's_row_A": -0.86, "height_over_the_edge's_row_A": 1.56, "most_displaced_atom_of_the_slab": "Co, by 0.75 Å", "adatom's_Bader_charge_e": 0.17, "adatom's_Hirshfeld_moment_muB_along_the_top_layer's": 3.19, "change_in_the_work_function_eV": -0.2, "adatom's_rough_share_of_the_motion_along_the_path": 0.31, "atoms_around_the_adatom_A": "Fe 0.00 0.00 0.00; Co 0.01 1.93 -1.20; Co -1.28 -0.92 -1.72; Co 1.29 -0.92 -1.72; Co -2.45 1.17 -1.29; Co 2.47 1.17 -1.29; Co 0.01 0.31 -3.45; Co 0.01 -3.00 -2.23; Co -1.29 2.43 -3.06; Co 1.31 2.43 -3.07"}, "site at the step's foot": {"energy_over_the_terrace_site_eV": -0.504, "nearest_neighbours_A": "1 Co at 2.32, 2 Co at 2.42, 2 Co at 2.51", "distance_beyond_the_edge's_row_A": 2.15, "height_over_the_edge's_row_A": -0.08, "most_displaced_atom_of_the_slab": "Co, by 0.08 Å", "adatom's_Bader_charge_e": 0.23, "adatom's_Hirshfeld_moment_muB_along_the_top_layer's": 3.1, "change_in_the_work_function_eV": -0.08, "atoms_around_the_adatom_A": "Fe 0.00 0.00 0.00; Co 0.00 -0.90 -2.14; Co -1.28 1.26 -1.62; Co 1.29 1.26 -1.62; Co -1.27 -2.13 -0.38; Co 1.27 -2.13 -0.38; Co -2.50 -0.86 -2.01; Co 2.51 -0.86 -2.01; Co 0.00 3.34 -1.16; Co 0.00 0.98 -3.73; Co -1.26 -3.03 -2.59; Co 1.26 -3.03 -2.59"}, "saddle along the step's foot": {"energy_over_the_terrace_site_eV": -0.248, "nearest_neighbours_A": "1 Co at 2.25, 1 Co at 2.26, 2 Co at 2.54", "distance_beyond_the_edge's_row_A": 2.08, "height_over_the_edge's_row_A": -0.02, "most_displaced_atom_of_the_slab": "Co, by 0.19 Å", "adatom's_Bader_charge_e": 0.27, "adatom's_Hirshfeld_moment_muB_along_the_top_layer's": 3.17, "change_in_the_work_function_eV": -0.1, "adatom's_rough_share_of_the_motion_along_the_path": 0.92, "atoms_around_the_adatom_A": "Fe 0.00 0.00 0.00; Co 0.00 -2.21 -0.41; Co 0.00 1.43 -1.76; Co 1.25 -0.77 -2.06; Co -1.25 -0.77 -2.06; Co 2.50 -2.02 -0.42; Co -2.50 -2.02 -0.42; Co 2.51 1.32 -1.65; Co -2.51 1.32 -1.65; Co 1.26 3.45 -1.22; Co -1.26 3.45 -1.22; Co 0.00 -2.95 -2.65; Co 1.27 1.06 -3.79; Co -1.27 1.06 -3.79"}}, "clean_surface": {"work_function_eV": {"RPBE": 4.44, "r²SCAN+rVV10": 4.71}, "largest_Hirshfeld_moment_of_an_atom_muB": {"RPBE": 1.9, "r²SCAN+rVV10": 2.01}}, "free_atom": {"moment_muB": {"RPBE": 4.0, "r²SCAN+rVV10": 4.0}}, "run_times": ["r²SCAN+rVV10 relaxation of a bulk metal in the DFT code (2 atoms): 14 s on 8 vCPUs (AMD EPYC).", "r²SCAN+rVV10 relaxation of a clean slab (108 atoms): 947 s on 16 vCPUs (AMD EPYC).", "RPBE relaxation of a bulk metal in the DFT code (2 atoms): 13 s on 8 vCPUs (AMD EPYC).", "RPBE relaxation of a clean slab, 2 runs (108 atoms): 73 to 461 s each on 16 vCPUs (AMD EPYC).", "search for sites and paths on the learned potential PET-OMat-S v1.0.0 (109 atoms): 294 s on 8 vCPUs (AMD EPYC).", "RPBE single points that steer the search in the DFT code, 7 runs (109 atoms): 12 to 22 s each on one H100.", "search for sites and paths on the learned potential PET-OMat-S v1.0.0, corrected to the DFT points so far, 3 runs (109 atoms): 229 to 349 s each on 8 vCPUs (AMD EPYC, Intel Xeon).", "RPBE points that settle a minimum, and its search for lower states, in the DFT code, 3 runs (109 atoms): 33 to 35 s each on one H100.", "RPBE points that settle a saddle, and its search for lower states, in the DFT code, 5 runs (109 atoms): 44 to 63 s each on one H100.", "RPBE single point of a clean slab, with the search for lower states, in the DFT code (108 atoms): 435 s on 16 vCPUs (AMD EPYC).", "RPBE states of a free atom in the DFT code (1 atoms): 76 s on 8 vCPUs (AMD EPYC).", "RPBE single points for the adatom's vibrations in the DFT code, 6 runs (109 atoms): 35 to 46 s each on one H100.", "r²SCAN+rVV10 single point of a clean slab, with the search for lower states, in the DFT code (108 atoms): 1,013 s on 16 vCPUs (AMD EPYC).", "r²SCAN+rVV10 states of a free atom in the DFT code (1 atoms): 74 s on 8 vCPUs (AMD EPYC).", "r²SCAN+rVV10 points that settle a minimum, and its search for lower states, in the DFT code, 3 runs (109 atoms): 55 to 73 s each on one H100.", "r²SCAN+rVV10 points that settle a saddle, and its search for lower states, in the DFT code, 5 runs (109 atoms): 65 to 162 s each on one H100."]}